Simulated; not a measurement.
{"formula": "LaAgCdAs2", "space_group": "P3m1", "property": "band gap", "method": {"name": "HSE06, without phonons or spin–orbit coupling, but for the values that name the coupling", "program": "dft", "known_error": "In our tests on 80 compounds of Cu or Ag, HSE06 missed the measured gap by 0.35 eV on average, and was usually too narrow."}, "structure": {"cell": {"a": 4.429, "c": 7.159}, "sites": [["La", "1a", 0, 0, 0], ["Ag", "1b", "1/3", "2/3", 0.3455], ["Cd", "1c", "2/3", "1/3", 0.6052], ["As", "1b", "1/3", "2/3", 0.7471], ["As", "1c", "2/3", "1/3", 0.2253]], "relaxed_in": "r²SCAN", "starting_structure": "a calculated one, made by putting other elements into a structure from the Materials Project or the Crystallography Open Database and relaxing it with the learned potential PET-OMat"}, "values": {"band_gap_eV": 1.04, "gap_type": "direct", "valence_top_at": "Γ", "conduction_bottom_at": "Γ", "least_direct_gap_eV": 1.04, "band_gap_with_spin_orbit_eV": 0.97}, "ground_state": {"method": "r²SCAN", "program": "dft", "energy_above_hull_meV_per_atom": 0, "band_gap_eV": 0.86, "magnetic_order": "none"}, "notes_on_the_results": {"notes": ["The gap with spin–orbit coupling is HSE06's, less the 0.07 eV that the coupling takes from the gap in r²SCAN on this structure."]}, "run_times": {"this_property": ["HSE06 single point (5 atoms, 144 k-points): 11 s on 16 vCPUs (AMD EPYC).", "r²SCAN+SOC single point with band energies (5 atoms, 144 k-points, with a search for the band edges over many further k-points): 11 s on 16 vCPUs (AMD EPYC).", "Together these used 5.9 vCPU-minutes.", "Of these, the runs added for a study of the band edges with spin–orbit coupling (methods run: r²SCAN+SOC) used 2.9 vCPU-minutes.", "A calculation may also rest on runs that weren't added for it."]}}